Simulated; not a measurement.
{"formula": "TlMgNpBr6", "space_group": "P-31c", "property": "electric field gradients and quadrupole couplings", "method": {"name": "r²SCAN+U (U = 1 eV on Np)", "program": "dft", "known_error": "In our tests on 74 crystals, none a known magnet or with a U, 83 quadrupole couplings lay typically 10% from the measured ones, but small ones can be far off, and in four salts with nearly degenerate d orbitals Fe's Mössbauer splittings were mostly 1.6 to 3 times too large."}, "notes": ["The gradients are for atoms at rest. Vzz is the tensor's principal value of largest size. A coupling is the size of eQVzz/h, for the isotope's tabulated quadrupole moment Q (Stone, IAEA, INDC(NDS)-0833, 2021).", "Spin–orbit coupling is left out, which can move the gradients at and beside Tl and Np. In our tests it moved some heavy elements' by next to nothing, and Bi's in Bi₂Se₃ by over half.", "We haven't compared a gradient at Tl with measurement, so the known error doesn't cover it.", "The gradients are those of the magnetic state, whose order, uneven filling of the orbitals or slight distortion can give a site a gradient or an asymmetry that the structure's symmetry forbids. Where it makes a site's atoms differ, the largest is given. An NQR line leaves out the hyperfine field of that order, which would split it.", "The remaining notes are on the crystal's structure and ground state.", "The ground state's moments on neptunium are the spins alone, without the orbital moments that spin–orbit coupling brings. The real moments on neptunium, and their order, may be quite different, or they may vanish.", "With spin–orbit coupling a gap in r²SCAN+U is usually too narrow, so it needn't be nearer the real one than the gap without.", "r²SCAN+U can choose the wrong magnetic order, or give one to a crystal that really has none."], "caution": "Some of these results are doubtful; see the notes after them.", "structure": {"cell": {"a": 7.287, "c": 14.186}, "sites": [["Tl", "2b", 0, 0, 0], ["Mg", "2c", "1/3", "2/3", 0.25], ["Np", "2d", "2/3", "1/3", 0.25], ["Br", "12i", 0.0227, 0.3803, 0.1382]], "relaxed_in": "r²SCAN+U (U = 1 eV on Np)", "starting_structure": "a calculated one from the Alexandria database"}, "values": {"sites": {"Tl": {"Vzz_1e21_V_per_m2": -1.85, "asymmetry": 0.5}, "Mg": {"Vzz_1e21_V_per_m2": -0.108, "asymmetry": 0.03, "isotope": "25Mg", "quadrupole_coupling_size_MHz": 0.521, "highest_NQR_line_MHz": 0.156}, "Np": {"Vzz_1e21_V_per_m2": null}, "Br": {"Vzz_1e21_V_per_m2": -11.0, "asymmetry": 0.29, "isotope": "79Br", "quadrupole_coupling_size_MHz": 81.8, "highest_NQR_line_MHz": 41.5}}}, "ground_state": {"method": "r²SCAN+U", "program": "dft", "energy_above_hull_meV_per_atom": 42, "magnetic_order": "ferromagnetic", "kind_of_order_is_decided_in_this_method": false}, "notes_on_the_results": {"notes": ["In 10²¹ V/m², Vzz comes out as +10.1 (asymmetry 0.85) at Np. That isn't given as a value, since the f shell may be partly filled, and this calculation can't be relied on for which of its orbitals are filled.", "By Löwdin's projections, Br's p orbital along the axis of Vzz holds 1.90 electrons, and the two across it 1.80 each on average. These counts move charge from anions to cations, so they compare only between sites with like neighbours, and to about 0.03 electron. In our tests an imbalance of under 0.2 electron followed the gradient poorly.", "Where the asymmetry is near 1, Vzz's sign and axis say little.", "The remaining notes are on the crystal's structure and ground state.", "The magnetic order is undecided, since the lowest states are too close to rank with confidence. The spins lie 7.2 Å or more apart and hardly couple, so they would be paramagnetic at all but the lowest temperatures.", "An order of the f orbitals strains the crystal by up to 0.8% and shifts atoms by up to 0.04 Å, which is averaged out in the structure that is given.", "The electrons with a U may settle in several states, and this is the lowest that a search found in this cell."]}, "run_times": {"this_property": ["r²SCAN+U single point with electric field gradients (18 atoms, 60 k-points, spin-polarised): 42 s on 16 vCPUs (Intel Xeon).", "r²SCAN+U single point (18 atoms, 60 k-points, spin-polarised): 77 s on 16 vCPUs (Intel Xeon).", "Together these used 32 vCPU-minutes."]}}